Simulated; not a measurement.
{"formula": "Fe2NiPt", "space_group": "I4/mmm", "property": "band gap", "method": {"name": "HSE06, without phonons or spin–orbit coupling", "program": "dft", "known_error": "In our tests HSE06 closed several narrow gaps, of up to 0.3 eV, and an optical one of 0.75 eV. A zero can also be false where the real crystal has a lower symmetry."}, "notes": ["The remaining notes are on the crystal's structure and ground state.", "r²SCAN puts the magnetic metals Cr, Fe and Co too low in energy beside many of their compounds, so one that has been made can seem unstable, most of all where that element is among its competing phases.", "r²SCAN can give a metal moments that are too large, or that the real one lacks, and can choose the wrong order."], "values": {"band_gap_eV": 0.0}, "structure": {"cell": {"a": 3.691, "c": 7.397}, "sites": [["Fe", "4d", 0, 0.5, 0.25], ["Ni", "2a", 0, 0, 0], ["Pt", "2b", 0, 0, 0.5]], "relaxed_in": "r²SCAN", "starting_structure": "a calculated one from the Alexandria database"}, "ground_state": {"method": "r²SCAN", "program": "dft", "energy_above_hull_meV_per_atom": 7, "band_gap_eV": 0.0, "band_gap_with_spin_orbit_eV": 0.0, "magnetic_order": "ferromagnetic"}, "notes_on_the_results": {"notes": ["Neither spin has a gap at the Fermi level in HSE06.", "The remaining notes are on the crystal's structure and ground state.", "The crystal lies 7 meV per atom above another structure of this formula, one from Alexandria in space group P4/mmm."]}, "run_times": {"this_property": ["HSE06 single point with band energies (4 atoms, 432 k-points, bands at 11 k-points, spin-polarised): 20 s on 16 vCPUs (AMD EPYC).", "HSE06 single point (4 atoms, 432 k-points, spin-polarised): 16 s on 16 vCPUs (AMD EPYC).", "Together these used 9.6 vCPU-minutes."]}}